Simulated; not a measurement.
{"formula": "Ba2Pd4AuGe3", "space_group": "P-4m2", "property": "Mössbauer parameters", "of": {"nucleus": "197Au"}, "method": {"name": "r²SCAN", "program": "dft", "known_error": "Those of linear gold(I) were 11 to 38% too small, and those of square-planar gold(III) up to 1.9 mm/s off, most of all where the measured one is near zero."}, "notes": ["Spin–orbit coupling is left out, which can move the gradients at and beside Au. In our tests it moved some heavy elements' by next to nothing, and Bi's in Bi₂Se₃ by over half.", "The line was fitted to shifts from −1.47 to +2.45 mm/s, so one outside that range may be further off."], "structure": {"cell": {"a": 4.552, "c": 10.335}, "sites": [["Ba", "2g", 0, 0.5, 0.2549], ["Pd", "1a", 0, 0, 0], ["Pd", "1b", 0.5, 0.5, 0], ["Pd", "2g", 0, 0.5, 0.6431], ["Au", "1c", 0.5, 0.5, 0.5], ["Ge", "1d", 0, 0, 0.5], ["Ge", "2g", 0, 0.5, 0.8887]], "relaxed_in": "r²SCAN", "starting_structure": "a calculated one from the Alexandria database"}, "values": {"sites": {"Au": {"isomer_shift_mm_per_s": null, "quadrupole_splitting_mm_per_s": 1.23, "Vzz_1e21_V_per_m2": 11.6, "asymmetry": 0, "Vzz_axis": "along c"}}}, "ground_state": {"method": "r²SCAN", "program": "dft", "energy_above_hull_meV_per_atom": 86, "magnetic_order": "none"}, "notes_on_the_results": {"notes": ["The parameters are for atoms at rest. Velocities are for the γ ray of 77.3 keV. The splitting has the sign of eQVzz, for the ground level's tabulated quadrupole moment Q of +547 mb (Stone, IAEA, INDC(NDS)-0833, 2021).", "At Au the isomer shift comes out as +3.53 mm/s.", "By Löwdin's projections in the DFT code, Au's d orbitals hold 9.70 electrons, and dxy + dx²−y² − (dxz + dyz)/2 − dz² is −0.01, with z along the axis of Vzz. These counts move charge from anions to cations, so they compare only between sites with like neighbours, and to about 0.03 electron. A positive imbalance makes Vzz more positive, but uneven p orbitals, which aren't counted, often outweigh it.", "The isomer shift is against a source in Pt, from the density at the nucleus by a straight line that is fitted to the measured shifts of 12 sites. It misses those by nearly a fifth of their range, so the shift isn't given as a value."]}, "run_times": {"this_property": ["r²SCAN single point with electric field gradients (10 atoms, 1,960 k-points): 90 s on 4 vCPUs (Intel Xeon).", "r²SCAN single point with electric field gradients on a coarser k-mesh as a check (10 atoms, 864 k-points): 41 s on 4 vCPUs (Intel Xeon).", "r²SCAN single point (10 atoms, 432 k-points): 45 s on 4 vCPUs (AMD EPYC).", "Together these used 12 vCPU-minutes."]}}